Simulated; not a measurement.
{"formula": "Y4BiTeSe2", "space_group": "P2/m", "property": "relaxed structure and formation energy", "method": {"name": "r²SCAN+rVV10", "program": "dft"}, "notes": ["A learned potential took the relaxation's first steps, and DFT finished it. No distortion of lower symmetry was looked for, except any that an order of spins or orbitals brings, so the crystal may be unstable against one.", "The values with spin–orbit coupling rest on a further run, with no atom moved. All the others leave it out.", "The hull is built from a list of measured and predicted phases of these elements, in the same method. Most of those were relaxed by a learned potential and then loosely by DFT, which in a few left the potential's cell as it was.", "In our tests the cohesive energies of 22 transition metals missed by 0.4 eV per atom on average, and a compound carries its elements' errors in proportion.", "Without spin–orbit coupling, which lowers free atoms of Tl, Pb, Bi and Po, the cohesive energy is too high.", "The states at the Fermi level are averaged over about 0.1 eV.", "A label such as Y1 counts that element's sites, in the structure's order.", "Our list of phases has no other structure of this formula, so none was compared."], "values": {"formation_energy_eV_per_atom": -1.691, "energy_above_hull_meV_per_atom": 32, "cohesive_energy_eV_per_atom": 5.17, "band_gap_eV": 0.0, "states_at_fermi_level_per_eV_per_atom": 0.39, "unenhanced_sommerfeld_coefficient_mJ_per_K2_per_mol_of_atoms": 0.91, "density_g_per_cm3": 6.61, "volume_Å3_per_atom": 26.71, "magnetic_order": "none", "formation_energy_with_spin_orbit_eV_per_atom": -1.682, "band_gap_with_spin_orbit_eV": 0.0, "states_at_fermi_level_with_spin_orbit_per_eV_per_atom": 0.39, "dimensions_of_bonding": 3, "is_polar": false, "nearest_neighbours_Å": {"Y–Se": 2.86, "Y–Bi": 3.09, "Y–Te": 3.12}, "neighbours": {"Y1": "3 Se (2 at 2.86 and 1 at 2.89 Å), 1 Bi at 3.10 Å and 2 Te at 3.12 Å", "Y2": "3 Se (1 at 2.87 and 2 at 2.89 Å), 2 Bi at 3.09 Å and 1 Te at 3.12 Å [YSe₃Te, with angles of 90, 93, 94 and 175°]", "Bi": "6 Y (4 at 3.09 and 2 at 3.10 Å) [octahedron, angles 85 to 95°]", "Te": "6 Y at 3.12 Å", "Se1": "6 Y (4 at 2.86 and 2 at 2.87 Å)", "Se2": "6 Y at 2.89 Å"}, "shortest_distances_of_other_pairs_Å": {"Y–Y": 3.89}, "lowest_mixture_of_other_formulas": [{"formula": "Y2TeSe", "space_group": "P6_3/mmc", "share_of_atoms": 0.4, "formation_energy_eV_per_atom": -1.85, "structure_is_by_analogy": true}, {"formula": "YSe", "space_group": "Fm-3m", "share_of_atoms": 0.3, "formation_energy_eV_per_atom": -2.041, "structure_is_from": "the Materials Project"}, {"formula": "Y6Bi5Te", "space_group": "C2/m", "share_of_atoms": 0.3, "formation_energy_eV_per_atom": -1.234, "structure_is_from": "Alexandria"}], "energy_above_that_mixture_meV_per_atom": 32}, "structure": {"cell": {"a": 7.291, "b": 4.206, "c": 7.381, "beta": 109.21}, "sites": [["Y", "2m", 0.2368, 0, 0.7203], ["Y", "2n", 0.2562, 0.5, 0.2763], ["Bi", "1a", 0, 0, 0], ["Te", "1e", 0.5, 0.5, 0], ["Se", "1f", 0, 0.5, 0.5], ["Se", "1g", 0.5, 0, 0.5]], "relaxed_in": "r²SCAN+rVV10", "before_relaxation": {"source": "a calculated one from the Alexandria database", "space_group": "P2/m", "cell": {"a": 7.32, "b": 4.232, "c": 7.453, "beta": 109.11}, "sites": [["Y", "2m", 0.2371, 0, 0.7194], ["Y", "2n", 0.2577, 0.5, 0.278], ["Bi", "1a", 0, 0, 0], ["Te", "1e", 0.5, 0.5, 0], ["Se", "1f", 0, 0.5, 0.5], ["Se", "1g", 0.5, 0, 0.5]]}}, "notes_on_the_results": {"notes": ["Through its 2 Te and 3 Se, Y1 shares edges with 8 Y, and corners with 9 Y (Y–Se/Te–Y 93 to 180°). Through its 1 Te and 3 Se, Y2 shares edges with 5 Y, and corners with 10 Y (Y–Se/Te–Y 93 to 180°). That count leaves out Bi.", "The formation energy is relative to hcp Y (ferromagnetic in r²SCAN+rVV10, unlike the real metal; the moments lower that metal by about 40 meV per Y atom), rhombohedral Bi, trigonal Te and trigonal Se.", "No lower state came from starting with parallel spins."], "on_the_method": {"known_error": "On compounds with a large volume per atom in our tests, it missed measured formation enthalpies by 0.06 eV per atom and volumes by 1.7% on average. Its competing phases and elements may have used any of our builds. Put on one zero, their energies agreed within 0.13 meV per atom in nine of ten, but about one magnetic run in fifty ended in another state."}}, "run_times": {"relaxation_and_ground_state": ["The learned potential PET-MAD, first guess at the structure, which DFT may not use (8 atoms): 14 s on 4 vCPUs (AMD EPYC).", "r²SCAN+rVV10 single point, 2 runs (8 atoms): 10 s (144 k-points, light settings) and 15 s (48 k-points, spin-polarised) on 4 vCPUs (AMD EPYC).", "r²SCAN+rVV10 single point, 3 runs (8 atoms): from 4 s to 7 s (both of those: 144 k-points, spin-polarised, light settings) on 16 vCPUs (AMD EPYC), summing to 16 s.", "r²SCAN+rVV10 relaxation (8 atoms, 168 k-points, 6 steps): 14 s on 16 vCPUs (AMD EPYC).", "r²SCAN+rVV10 single point with band energies (8 atoms, 240 k-points, bands at 299 k-points): 14 s on 16 vCPUs (AMD EPYC).", "r²SCAN+rVV10 single point with density of states (8 atoms, 96 k-points, 768-point k-mesh for the density of states): 12 s on 16 vCPUs (AMD EPYC).", "r²SCAN+rVV10+SOC single point with density of states (8 atoms, 96 k-points, 768-point k-mesh for the density of states): 33 s on 16 vCPUs (AMD EPYC).", "Together these used 26 vCPU-minutes."]}}